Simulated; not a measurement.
{"formula": "Ta6NbPd", "space_group": "Cmmm", "property": "electric field gradients and quadrupole couplings", "method": {"name": "r²SCAN", "program": "our DFT code", "known_error": "In our tests on 74 crystals, 83 quadrupole couplings of various elements lay typically 10% from the measured ones, and within 25% four times in five, though small ones can be far off."}, "notes": ["The gradients are for atoms at rest. Vzz is the tensor's principal value of largest size. A coupling is the size of eQVzz/h, for the isotope's tabulated quadrupole moment Q (Stone, IAEA, INDC(NDS)-0833, 2021). A site's number counts its element's sites in the structure's order.", "Spin–orbit coupling is left out, which can move the gradients at and beside Ta. In our tests it moved some heavy elements' by next to nothing, and Bi's in Bi₂Se₃ by over half.", "The gradient at Pd is what is left of large parts that cancel. In our repeats of gradients over 0.3 × 10²¹ V/m² that passed our other checks, our DFT code's and VASP's sizes differed by over a quarter at 3 of 36 sites of Pd and 12 of 55 of Pt."], "caution": "Some of these results are doubtful; see the notes after them.", "structure": {"cell": {"a": 6.536, "b": 9.338, "c": 4.584}, "sites": [["Ta", "4e", 0.25, 0.25, 0], ["Ta", "4h", 0.2419, 0, 0.5], ["Ta", "4j", 0, 0.2506, 0.5], ["Nb", "2a", 0, 0, 0], ["Pd", "2b", 0.5, 0, 0]], "relaxed_in": "r²SCAN", "starting_structure": "a calculated one from the Alexandria database"}, "values": {"sites": {"Ta1": {"Vzz_1e21_V_per_m2": 4.5, "asymmetry": 0.78, "isotope": "181Ta", "quadrupole_coupling_size_MHz": 345, "highest_NQR_line_MHz": 69.1}, "Ta2": {"Vzz_1e21_V_per_m2": -7.64, "asymmetry": 0.11, "isotope": "181Ta", "quadrupole_coupling_size_MHz": 586, "highest_NQR_line_MHz": 125}, "Ta3": {"Vzz_1e21_V_per_m2": -16.6, "asymmetry": 0.09, "isotope": "181Ta", "quadrupole_coupling_size_MHz": 1271, "highest_NQR_line_MHz": 272}, "Nb": {"Vzz_1e21_V_per_m2": 10.8, "asymmetry": 0.04, "Vzz_axis": "along a", "isotope": "93Nb", "quadrupole_coupling_size_MHz": 83.9, "highest_NQR_line_MHz": 14.0}, "Pd": {"Vzz_1e21_V_per_m2": -2.52, "asymmetry": 0.5, "isotope": "105Pd", "quadrupole_coupling_size_MHz": 40.2, "highest_NQR_line_MHz": 11.5}}}, "ground_state": {"method": "r²SCAN", "program": "our DFT code", "energy_above_hull_meV_per_atom": 55, "magnetic_order": "none"}, "notes_on_the_results": {"notes": ["By Löwdin's projections, Nb's d orbitals hold 4.55 electrons, and dxy + dx²−y² − (dxz + dyz)/2 − dz² is −0.05, with z along the axis of Vzz. These counts move charge from anions to cations, so they compare only between sites with like neighbours, and to about 0.03 electron. A positive imbalance makes Vzz more positive, but uneven p orbitals, which aren't counted, often outweigh it.", "At Ta1, Ta2, Ta3 and Pd, a coarser mesh of k-points may change the gradient by up to a quarter, or by 0.04 × 10²¹ V/m² where it is small."]}, "run_times": {"this_property": ["Our DFT code, r²SCAN single point with electric field gradients, 2 runs (8 atoms): 11 s (1,408 k-points) and 16 s (2,808 k-points) on 16 vCPUs (AMD EPYC).", "Our DFT code, r²SCAN single point (8 atoms, 648 k-points): 21 s on 4 vCPUs (AMD EPYC).", "Together these used 8.6 vCPU-minutes."]}}